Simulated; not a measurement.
{"material": "amorphous Hf₈₄Al₁₆ oxide", "family": "amorphous high-κ oxides", "design": {"base": "Hf", "second": "Al", "second_percent": 16, "third": null, "third_percent": 0, "fourth": null, "fourth_percent": 0, "nitrogen": 0}, "nominal_atomic_percent": {"Al": 5.48, "Hf": 28.77, "O": 65.75}, "method": "One cell of this glass, which learned potentials quenched from the melt and DFT then relaxed. One cell's values scatter about the glass's. Springs kept the hot anions from pairing. So fast a quench leaves more disorder than a real glass has, and the composition may really crystallise or unmix. VASP then calculated the cells in r²SCAN+rVV10 at one k-point, without spin. A cell counts as relaxed if no force is over 0.15 eV/Å. A learned potential proposes how the ions follow a strain or a field, and directions in which it slides are pinned. That can leave one cell's modulus a fifth too high. The moduli are Voigt's averages, an upper bound. Neighbours are counted within 1.32 times the cation's usual distance to its three nearest anions, and their means are over the cations. The mean bond length averages each kind of bond's median. The formation energy is from the elements' crystals and molecules, whose runs had their own cutoff and k-meshes, with no correction. The electrons' responses are plain r²SCAN's. The spectrum is of independent electrons on a finer mesh, with the empty bands raised by HSE06's shift. Tauc's line is fitted where α is 30,000 to 200,000 per cm, and no gap is given where it ends well below the cells' lowest transitions. The index is at 633 nm, from ε∞ in a finite field, with that spectrum's dispersion.", "check_against_measurements": {"summary": "Against measurements on dense films and bulk glasses of oxides and oxynitrides, this method's mean error, and its root-mean-square error in a change, were: density 1% low and 5% (45 cases); Young's modulus 18% low and 21% (29 cases); index 1% high and 3% (34 cases); dielectric constant κ 3% low and 37% (76 cases); Tauc gap 13% low and 23% (31 cases, and 1 with no value). Over amorphous materials of all sorts, they were 1% high and 2% for 50 bond lengths, and 1% high and 13% for 53 coordination numbers. No formation energy or thermal conductivity was compared.", "properties": {"density": {"bar": "met", "least_change_taken_as_resolved": "12%"}, "Young's modulus": {"bar": "missed, with an error in a change of 21% (23% among films), against a bar of 11% and 64% for predicting no change", "least_change_taken_as_resolved": "26%"}, "refractive index": {"bar": "missed, with an error in a change of 4.1% among films, against a bar of 3.5% and 19% for predicting no change", "least_change_taken_as_resolved": "7%"}, "dielectric constant κ": {"bar": "missed, with an error in a change of 37% (45% among films), against a bar of 15% and 90% for predicting no change", "least_change_taken_as_resolved": "57%"}, "Tauc gap": {"bar": "missed, with an error in a change of 23%, against a bar of 9% and 39% for predicting no change", "least_change_taken_as_resolved": "26%"}, "mean bond length": {"bar": "missed, with an error in a change of 2.7% among films, against a bar of 2% and 22% for predicting no change", "least_change_taken_as_resolved": "4%"}, "mean coordination number": {"bar": "missed, with an error in a change of 13% (15% among films), against a bar of 10% and 69% for predicting no change", "least_change_taken_as_resolved": "17%"}}}, "atoms_in_the_cell": {"Al": 6, "Hf": 29, "O": 67}, "density_g_per_cm3": 8.546, "youngs_modulus_gpa": 149.093, "mean_coordination": 6.0, "mean_bond_length_angstrom": 2.057, "formation_energy_ev_per_atom": -3.649, "bulk_modulus_gpa": 137.066, "shear_modulus_gpa": 56.53, "failures": [], "structure_from_the_learned_potential": {"cubic_cell_side_angstrom": 10.779, "positions_angstrom": {"Al": [[8.571, 8.408, 5.942], [7.749, 5.881, 4.3], [5.709, 10.207, 4.766], [3.139, 10.074, 1.271], [5.942, 7.746, 5.829], [3.508, 5.568, 6.19]], "Hf": [[3.242, 4.146, 2.881], [9.323, 3.909, 6.608], [7.289, 6.422, 8.782], [0.196, 9.915, 0.541], [5.802, 1.755, 1.88], [7.196, 2.354, 4.65], [2.04, 3.874, 8.199], [5.157, 7.49, 2.757], [8.124, 9.823, 3.001], [8.782, 7.057, 1.099], [9.202, 2.063, 1.915], [1.347, 6.912, 10.33], [1.334, 1.448, 3.088], [10.191, 4.714, 3.305], [5.944, 3.433, 8.053], [5.755, 0.238, 7.719], [2.598, 9.714, 4.769], [4.295, 5.832, 10.328], [3.095, 2.158, 0.105], [0.339, 6.767, 5.609], [9.832, 0.353, 5.511], [2.43, 0.701, 7.508], [1.643, 6.951, 2.588], [7.793, 1.028, 10.066], [3.783, 8.419, 7.872], [10.236, 9.591, 8.216], [6.103, 8.722, 0.024], [4.078, 2.648, 5.607], [10.002, 4.145, 10.153]], "O": [[3.896, 10.324, 8.598], [9.918, 3.962, 1.411], [1.802, 7.877, 4.51], [7.056, 8.938, 4.829], [10.733, 6.569, 0.981], [10.556, 3.581, 8.148], [4.492, 8.938, 4.227], [6.15, 6.581, 4.379], [1.7, 8.57, 1.262], [2.719, 2.537, 3.984], [0.94, 5.098, 9.617], [4.45, 6.99, 6.498], [2.597, 10.545, 2.904], [8.63, 0.875, 3.876], [7.125, 1.744, 8.258], [7.467, 2.793, 2.616], [5.883, 5.065, 9.271], [3.638, 0.493, 5.707], [8.892, 2.082, 6.094], [1.946, 0.151, 0.228], [9.531, 10.444, 9.891], [8.881, 6.749, 5.303], [3.804, 4.566, 4.805], [6.351, 0.73, 5.788], [4.291, 0.706, 0.926], [1.399, 4.9, 2.869], [0.938, 0.272, 4.78], [3.964, 4.292, 7.341], [0.587, 8.637, 9.608], [1.847, 5.818, 6.729], [8.7, 5.608, 10.158], [8.707, 10.012, 6.928], [7.833, 4.65, 7.746], [8.225, 4.22, 4.705], [7.262, 7.486, 7.074], [10.673, 4.771, 5.4], [10.485, 2.653, 3.509], [2.058, 1.999, 9.096], [9.305, 2.279, 10.536], [5.527, 6.497, 0.987], [6.065, 3.386, 6.096], [7.867, 0.442, 1.3], [10.699, 6.694, 3.599], [6.203, 0.03, 3.156], [3.011, 6.995, 9.13], [9.52, 8.878, 1.665], [4.563, 1.867, 7.735], [7.039, 8.335, 1.931], [6.49, 10.25, 9.544], [3.578, 6.374, 3.073], [7.853, 7.868, 10.192], [0.391, 0.293, 7.361], [1.887, 2.675, 1.515], [2.306, 9.283, 6.837], [9.479, 9.353, 4.569], [10.227, 7.943, 6.999], [4.425, 3.332, 1.463], [3.404, 4.001, 9.842], [4.444, 8.859, 1.248], [10.613, 0.572, 1.903], [6.392, 2.24, 10.757], [8.391, 5.852, 2.649], [2.686, 6.104, 0.802], [5.347, 9.272, 6.704], [5.409, 7.596, 9.291], [2.184, 2.533, 6.622], [5.28, 2.4, 3.877]]}}, "structure_relaxed_by_dft": {"cubic_cell_side_angstrom": 10.759, "positions_angstrom": {"Al": [[8.551, 8.386, 5.942], [7.723, 5.859, 4.302], [5.679, 10.195, 4.759], [3.136, 10.051, 1.263], [5.927, 7.736, 5.813], [3.501, 5.559, 6.168]], "Hf": [[3.234, 4.15, 2.856], [9.296, 3.903, 6.607], [7.268, 6.412, 8.77], [0.192, 9.893, 0.541], [5.796, 1.768, 1.868], [7.187, 2.34, 4.637], [2.031, 3.872, 8.176], [5.164, 7.479, 2.751], [8.115, 9.808, 3.007], [8.756, 7.039, 1.101], [9.187, 2.06, 1.903], [1.356, 6.908, 10.325], [1.33, 1.455, 3.091], [10.164, 4.705, 3.316], [5.916, 3.422, 8.056], [5.752, 0.238, 7.698], [2.589, 9.692, 4.757], [4.291, 5.809, 10.322], [3.097, 2.141, 0.089], [0.328, 6.762, 5.6], [9.82, 0.353, 5.517], [2.434, 0.7, 7.492], [1.635, 6.931, 2.59], [7.778, 1.034, 10.033], [3.778, 8.396, 7.862], [10.187, 9.576, 8.213], [6.097, 8.716, 0.021], [4.081, 2.646, 5.586], [9.998, 4.16, 10.16]], "O": [[3.894, 10.301, 8.583], [9.914, 3.955, 1.419], [1.806, 7.854, 4.507], [7.043, 8.929, 4.813], [10.706, 6.537, 0.98], [10.538, 3.59, 8.138], [4.479, 8.918, 4.21], [6.134, 6.568, 4.381], [1.699, 8.53, 1.236], [2.729, 2.527, 3.962], [0.956, 5.094, 9.605], [4.441, 6.98, 6.488], [2.564, 10.508, 2.886], [8.633, 0.871, 3.86], [7.117, 1.741, 8.229], [7.46, 2.795, 2.608], [5.873, 5.056, 9.265], [3.652, 0.481, 5.686], [8.885, 2.073, 6.087], [1.951, 0.146, 0.214], [9.514, 10.452, 9.889], [8.864, 6.726, 5.295], [3.8, 4.56, 4.786], [6.344, 0.732, 5.773], [4.292, 0.694, 0.938], [1.391, 4.89, 2.883], [0.947, 0.278, 4.782], [3.965, 4.288, 7.32], [0.559, 8.614, 9.592], [1.844, 5.809, 6.717], [8.673, 5.6, 10.151], [8.667, 9.992, 6.923], [7.809, 4.653, 7.737], [8.21, 4.204, 4.701], [7.246, 7.481, 7.059], [10.653, 4.764, 5.406], [10.466, 2.644, 3.51], [2.045, 1.988, 9.07], [9.265, 2.305, 10.51], [5.545, 6.493, 0.978], [6.062, 3.369, 6.09], [7.834, 0.454, 1.288], [10.669, 6.684, 3.591], [6.195, 0.044, 3.156], [3.007, 6.975, 9.126], [9.511, 8.865, 1.669], [4.546, 1.859, 7.72], [7.033, 8.321, 1.933], [6.492, 10.227, 9.514], [3.58, 6.368, 3.062], [7.846, 7.866, 10.174], [0.379, 0.282, 7.349], [1.895, 2.673, 1.505], [2.302, 9.273, 6.821], [9.476, 9.324, 4.576], [10.19, 7.917, 7.007], [4.424, 3.337, 1.44], [3.409, 3.975, 9.806], [4.433, 8.834, 1.241], [10.6, 0.583, 1.885], [6.346, 2.239, 10.699], [8.366, 5.84, 2.655], [2.683, 6.054, 0.815], [5.332, 9.257, 6.682], [5.396, 7.585, 9.273], [2.187, 2.525, 6.6], [5.274, 2.4, 3.857]]}}, "run_times": ["melt and quench on the learned potential PET-MAD-S 1.6, 6 runs (97 to 102 atoms): 5,313 to 7,528 s each on 4 vCPUs (AMD EPYC).", "r²SCAN+rVV10 relaxation in VASP, 6 runs (97 to 102 atoms): 272 to 579 s each on 16 vCPUs (AMD EPYC, Intel Xeon).", "r²SCAN response to a field in VASP, 4 runs (97 to 102 atoms): 830 to 1,444 s each on 16 vCPUs (AMD EPYC, Intel Xeon).", "r²SCAN+rVV10 force constants in VASP, 4 runs (97 to 102 atoms): 599 to 1,129 s each on 16 vCPUs (AMD EPYC, Intel Xeon).", "r²SCAN+rVV10 elastic constants in VASP, 6 runs (97 to 102 atoms): 752 to 1,964 s each on 16 vCPUs (AMD EPYC, Intel Xeon).", "HSE06 levels in VASP, 4 runs (97 to 102 atoms): 169 to 266 s each on 16 vCPUs (AMD EPYC, Intel Xeon).", "r²SCAN optical spectrum in VASP, 4 runs (97 to 102 atoms): 499 to 697 s each on 16 vCPUs (Intel Xeon)."]}